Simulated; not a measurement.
{"formula": "Ca2Ni2Sn", "space_group": "Immm", "property": "relaxed structure and formation energy", "method": {"name": "r²SCAN", "program": "dft", "known_error": "On alloys and other crystals with few anions or none in our tests, it missed measured formation enthalpies by 0.05 eV per atom and volumes by 1.5% on average. Its competing phases and elements may have used any of our builds. Put on one zero, their energies agreed within 0.13 meV per atom in nine of ten, but about one magnetic run in fifty ended in another state."}, "notes": ["A learned potential took the relaxation's first steps, and DFT finished it. No distortion of lower symmetry was looked for, except any that an order of spins or orbitals brings, so the crystal may be unstable against one.", "The values with spin–orbit coupling rest on a further run, with no atom moved. All the others leave it out.", "The hull is built from a list of measured and predicted phases of these elements, in the same method. Most of those were relaxed by a learned potential and then loosely by DFT, which in a few left the potential's cell as it was.", "In our tests the cohesive energies of 22 transition metals missed by 0.4 eV per atom on average, and a compound carries its elements' errors in proportion.", "The states at the Fermi level are averaged over about 0.1 eV.", "The formation energy is relative to fcc Ca, ferromagnetic fcc Ni and grey Sn.", "r²SCAN puts grey tin, the reference for Sn, about 0.1 eV per atom too far below white tin, the metal (against the real difference in Mehl et al., arXiv:2010.07168). So a metal's formation energy can be about 0.1 eV too high for each Sn atom, as our fit to measured intermetallics also finds, with a wide scatter. That changes its energy above the hull only where elemental Sn is a competing phase."], "structure": {"cell": {"a": 4.232, "b": 5.463, "c": 8.931}, "sites": [["Ca", "4i", 0, 0, 0.3001], ["Ni", "4g", 0, 0.2768, 0], ["Sn", "2b", 0, 0.5, 0.5]], "relaxed_in": "r²SCAN", "before_relaxation": {"source": "a calculated one from the Alexandria database", "space_group": "Immm", "cell": {"a": 4.273, "b": 5.505, "c": 8.977}, "sites": [["Ca", "4i", 0, 0, 0.2994], ["Ni", "4g", 0, 0.2775, 0], ["Sn", "2b", 0, 0.5, 0.5]]}}, "values": {"formation_energy_eV_per_atom": -0.357, "energy_above_hull_meV_per_atom": 103, "cohesive_energy_eV_per_atom": 3.7, "band_gap_eV": 0.0, "states_at_fermi_level_per_eV_per_atom": 0.64, "unenhanced_sommerfeld_coefficient_mJ_per_K2_per_mol_of_atoms": 1.51, "density_g_per_cm3": 5.09, "volume_Å3_per_atom": 20.65, "magnetic_order": "none", "formation_energy_with_spin_orbit_eV_per_atom": -0.357, "band_gap_with_spin_orbit_eV": 0.0, "states_at_fermi_level_with_spin_orbit_per_eV_per_atom": 0.64, "dimensions_of_bonding": 3, "is_polar": false, "nearest_neighbours_Å": {"Ni–Ni": 2.44, "Ni–Sn": 2.6, "Ca–Ni": 3.02}, "neighbours": {"Ca": "6 Ni (4 at 3.02 and 2 at 3.08 Å), 4 Sn (2 at 3.26 and 2 at 3.41 Å) and 5 Ca at 3.57 Å", "Ni": "2 Ni at 2.44 and 3.02 Å, 2 Sn at 2.60 Å and 6 Ca (4 at 3.02 and 2 at 3.08 Å)", "Sn": "4 Ni at 2.60 Å and 8 Ca (4 at 3.26 and 4 at 3.41 Å) [icosahedron]"}, "lowest_mixture_of_other_formulas": [{"formula": "Ca2Sn", "space_group": "Pnma", "share_of_atoms": 0.6, "formation_energy_eV_per_atom": -0.766, "structure_is_from": "the Materials Project"}, {"formula": "Ni", "share_of_atoms": 0.4}], "energy_above_that_mixture_meV_per_atom": 103}, "notes_on_the_results": {"notes": ["Another structure of this formula, one from Alexandria in space group C2/c, lies 9 meV per atom below the crystal. That structure has a formation energy of −0.366 eV per atom and 20.7 Å³ per atom, and is listed with 10 atoms in its primitive cell. On its own mesh of k-points, that structure's gap is zero in r²SCAN.", "No lower state came from starting with parallel or opposed spins."]}, "run_times": {"relaxation_and_ground_state": ["The learned potential PET-OMat, first guess at the structure, which DFT may not use (5 atoms): 9 s on 4 vCPUs (Intel Xeon).", "r²SCAN single point, 10 runs: from 8 s (5 atoms, 300 k-points, light settings) to 24 s (10 atoms, 150 k-points, spin-polarised, light settings) on 4 vCPUs (Intel Xeon), summing to 2.4 min.", "r²SCAN single point, 3 runs (10 atoms, spin-polarised, light settings): from 9 s (216 k-points) to 20 s (240 k-points) on 16 vCPUs, summing to 41 s.", "r²SCAN relaxation (5 atoms, 432 k-points, 5 steps): 22 s on 4 vCPUs (Intel Xeon).", "r²SCAN single point with band energies (5 atoms, 480 k-points, bands at 313 k-points): 24 s on 4 vCPUs (Intel Xeon).", "r²SCAN single point with density of states (5 atoms, 245 k-points, 1,960-point k-mesh for the density of states): 18 s on 4 vCPUs (Intel Xeon).", "r²SCAN+SOC single point with density of states (5 atoms, 245 k-points, 1,960-point k-mesh for the density of states): 21 s on 16 vCPUs (AMD EPYC).", "Together these used 31 vCPU-minutes."]}}